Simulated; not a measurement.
{"formula": "C", "space_group": "Fd-3m", "property": "the optical frequencies, with the atoms that move in each", "method": {"name": "lattice dynamics at Γ, starting from the crystal as relaxed in r²SCAN-L", "program": "VASP 6.6.1", "run_in": "r²SCAN-L", "as_run": ["VASP calculated the vibrations at Γ from displacements in r²SCAN-L, for the relaxed crystal."], "in_general": "The harmonic frequencies at the zone centre of the primitive cell are calculated in the ground state's own method and magnetic order, for a metal or an insulator. They leave out the longitudinal shift, anharmonicity and the rest of the zone, so they can't show that a crystal is stable. Against 15 or more crystals' measurements, r²SCAN's and HSE06's highest frequency was typically 2 or 3% off, more if soft. Our DFT code gives the force constants, or VASP the forces on displaced atoms, from which our own scripts take them. The scripts impose the crystal's symmetry and the acoustic sum rule, and find the modes."}, "notes": ["VASP calculated the vibrations at Γ from displacements in r²SCAN-L, for the relaxed crystal."], "structure": {"origin_choice": 2, "cell": {"a": 3.564}, "sites": [["C", "8a", 0.125, 0.125, 0.125]], "relaxed_in": "r²SCAN-L", "starting_structure": "a measured one from the Crystallography Open Database"}, "values": {"lowest_optical_vibration_at_Γ_in_cm⁻¹": 1296, "highest_vibration_at_Γ_without_the_longitudinal_shift_in_cm⁻¹": 1296}, "notes_on_the_results": {"notes": ["Optical vibrations at Γ in cm⁻¹: 1296 (×3).", "The root mean square of all the frequencies at Γ, with the three acoustic ones as zero, is 917 cm⁻¹."]}, "run_times": {"this_calculation": ["VASP, r²SCAN-L forces in one displaced cell for Γ phonons, 2 runs (2 atoms, 9×9×9 k-mesh): 21 s each on 16 vCPUs (Intel Xeon)."]}}